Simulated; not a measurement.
{"formula": "C7H7ClCuNO", "space_group": "P2_1/c", "property": "spin–orbit splittings at the band edges", "method": {"name": "r²SCAN with spin–orbit coupling", "program": "dft", "known_error": "In our tests on 11 semiconductors with no atom heavier than tellurium, r²SCAN's split-off energies were typically 5% under the measured ones (in Carrier and Wei, arXiv:cond-mat/0403409), while its gaps are usually too narrow, and its spin splittings have had only one test against measurement (Sakano et al., arXiv:1205.3005)."}, "notes": ["The bands, and so the gap, were made self-consistent with spin–orbit coupling, with no atom moved.", "The crystal has an inversion, which with time reversal keeps every level twofold, so no band's spins are split.", "Coordinates of k are in the reciprocal axes of the conventional cell.", "The remaining notes are on the crystal's structure and ground state.", "r²SCAN binds monovalent Cu in halides too weakly against divalent Cu and the metal, by 0.3 to 0.5 eV for each Cu atom in our tests against measurement. So it makes the real CuCl, CuBr and CuI unstable, and halides with less Cu too stable.", "r²SCAN+rVV10 puts Cu's and Ag's filled d levels too high, so such a compound's gap is typically 0.6 to 1.1 eV too narrow, and can close."], "structure": {"cell": {"a": 3.687, "b": 15.822, "c": 12.886, "beta": 97.55}, "sites": [["N", "4e", 0.2016, 0.1579, 0.0963], ["H", "4e", 0.0563, 0.7305, 0.5249], ["H", "4e", 0.1381, 0.1477, 0.7752], ["H", "4e", 0.2097, 0.0237, 0.6302], ["H", "4e", 0.1555, 0.5412, 0.7985], ["H", "4e", 0.2344, 0.0122, 0.4218], ["H", "4e", 0.4137, 0.2166, 0.3477], ["H", "4e", 0.4488, 0.0955, 0.2276], ["Cu", "4e", 0.2462, 0.0615, 0.0031], ["C", "4e", 0.0179, 0.1983, 0.6186], ["C", "4e", 0.0465, 0.2298, 0.0579], ["C", "4e", 0.0824, 0.5382, 0.8781], ["C", "4e", 0.1535, 0.6211, 0.933], ["C", "4e", 0.1543, 0.2018, 0.7247], ["C", "4e", 0.3076, 0.2232, 0.2656], ["C", "4e", 0.3279, 0.155, 0.1993], ["O", "4e", 0.3435, 0.6266, 0.0179], ["Cl", "4e", 0.3251, 0.5608, 0.6118]], "relaxed_in": "r²SCAN+rVV10", "starting_structure": "a measured one from the Crystallography Open Database"}, "values": {"r²SCAN_gap_without_the_coupling_eV": 1.13, "r²SCAN_gap_with_the_coupling_eV": 1.12, "valence_top_at": "near k = (0.06, 0, −0.22)", "conduction_bottom_at": "zone-boundary point k = (0.5, 0, 0)", "valence_spin_splitting_meV": 0, "valence_spin_splitting_coefficient_α_eV_Å": 0, "conduction_spin_splitting_meV": 0, "conduction_spin_splitting_coefficient_α_eV_Å": 0}, "ground_state": {"method": "r²SCAN+rVV10", "program": "dft", "energy_above_hull_meV_per_atom": 236, "magnetic_order": "none"}, "notes_on_the_results": {"notes": ["Without the coupling, neither edge is a threefold level that lies clear of the other bands, so no split-off energy is given.", "The remaining notes are on the crystal's structure and ground state.", "Its volume ends 6% smaller than in the measured structure from which it began. The calculation leaves out thermal and zero-point expansion."]}, "run_times": {"this_property": ["r²SCAN single point, 2 runs (72 atoms): 9 s (12 k-points) and 16 s (60 k-points) on 16 vCPUs (AMD EPYC).", "r²SCAN single point with band energies, 3 runs (72 atoms, 12 k-points): from 22 s (bands at 25 k-points) to 33 s (bands at 58 k-points) on 16 vCPUs, summing to 86 s.", "r²SCAN+SOC single point with band energies (72 atoms, 12 k-points, with a search for the band edges over many further k-points): 33 s on 16 vCPUs (AMD EPYC).", "Together these used 38 vCPU-minutes."]}}